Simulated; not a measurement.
{"formula": "Rb2Li14Hf3O14", "space_group": "Immm", "property": "refractive index and optical absorption", "method": {"name": "r²SCAN by independent particles, moved to HSE06's gap, without excitons, local fields, phonons or spin–orbit coupling", "program": "dft", "known_error": "In our tests on 54 crystals with direct gaps over 1.2 eV, it missed the refractive index measured below the gap by 3% on average, while Abbe numbers were about a quarter too high, and absorption near the edge was often only half the measured."}, "notes": ["The onsets share the error of HSE06's gap. In our tests on 19 crystals other than halides to which it gave over 6 eV, HSE06 missed the measured gap, mostly an edge of absorption, by 0.65 eV on average, and was usually too narrow.", "The remaining notes are on the crystal's structure and ground state.", "The gap in r²SCAN is typically 20 to 30% too narrow, by our tests."], "structure": {"cell": {"a": 7.253, "b": 7.749, "c": 12.483}, "sites": [["Rb", "4e", 0.2719, 0, 0], ["Li", "4g", 0, 0.3445, 0], ["Li", "8l", 0, 0.3575, 0.2698], ["Li", "16o", 0.2272, 0.3412, 0.1357], ["Hf", "2c", 0.5, 0.5, 0], ["Hf", "4i", 0, 0, 0.2298], ["O", "4f", 0.2133, 0.5, 0], ["O", "8l", 0, 0.1787, 0.3727], ["O", "8l", 0, 0.2089, 0.1315], ["O", "8m", 0.2849, 0, 0.2461]], "relaxed_in": "r²SCAN", "starting_structure": "a guess, made by putting other elements into another crystal's structure, and relaxing or resizing it with learned potentials"}, "values": {"refractive_index_at_long_wavelengths": 1.76, "electronic_permittivity": 3.1, "refractive_index_at_589_nm": 1.78, "birefringence_at_long_wavelengths": 0.002, "birefringence_at_589_nm": 0.002, "abbe_number": 49, "onset_of_direct_absorption_at_1_per_μm_eV": 6.55, "onset_above_band_gap_eV": 0.18, "onset_of_direct_absorption_at_10_per_μm_eV": 7.11, "direct_absorption_at_589_nm_per_μm": 0, "efficiency_of_an_ideal_solar_cell_0.5_μm_thick_by_direct_absorption_percent": 0.0}, "ground_state": {"method": "r²SCAN", "program": "dft", "energy_above_hull_meV_per_atom": 0, "magnetic_order": "none"}, "notes_on_the_results": {"notes": ["Every transition is moved up by 0.96 eV, which makes the least direct gap 6.41 eV, as in HSE06. The band gap in HSE06 is 6.37 eV, and without phonons nothing is absorbed between the two.", "The transition across r²SCAN's least direct gap, at Γ, is weak: its Kane energy 2|p|²/m is 0.42 eV, as a mean over polarisations (1.2 along a, 0.00 along b and 0.00 along c). That is summed over the 2 transitions within about 0.03 eV of the lowest. The first transition at that point whose mean Kane energy is 1 eV or more lies 0.13 eV higher.", "The polarisations' onsets lie close together: their spread, from where one reaches 1 per μm to where all do, is 0.05 eV.", "Up to 13 eV, the mean ε₂, smoothed by 0.1 eV, has peaks of 4.6 at 7.9 eV and 4.4 at 8.5 eV."]}, "run_times": {"this_property": ["HSE06 single point with band energies (33 atoms, 16 k-points, bands at 3 k-points): 32 s on 16 vCPUs (Intel Xeon).", "r²SCAN single point with independent-particle optics (33 atoms, 48 k-points, 209 bands, k·p interpolation between the k-points): 2.5 min on 4 vCPUs (Intel Xeon).", "r²SCAN single point with independent-particle optics (33 atoms, 48 k-points, 1 k-point for the optics, 71 empty bands): 37 s on 4 vCPUs (Intel Xeon).", "Together these used 21 vCPU-minutes."]}}